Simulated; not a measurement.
{"formula": "SrAg4Ga2", "space_group": "P4_2/mnm", "property": "Bader charges", "method": {"name": "r²SCAN, with Bader's analysis of the density", "program": "our DFT code", "known_error": "In our tests on over 100 crystals, our DFT code's and VASP's mean charges of an element differed by 0.01 e in the median, and by about 0.3 e at most, in perchlorates, where our DFT code's match a calculation with all the electrons."}, "notes": ["A Bader charge is not an oxidation state: in a salt it's usually smaller, and in an alloy it also counts how the atoms share the space.", "Our own script averages the atoms' charges, and gives any maximum of the density on a bond between two like atoms of a non-metal or metalloid to those atoms.", "Electrons between the atoms, as in an electride, count as an atom's unless the density has a maximum there."], "caution": "The crystal's structure or ground state is in some doubt; see the notes after the results.", "values": {"mean_charges_e": {"Sr": 1.37, "Ag": -0.32, "Ga": -0.04}, "mean_basin_volumes_Å3": {"Sr": 19.3, "Ag": 20.9, "Ga": 18.9}}, "structure": {"cell": {"a": 8.258, "c": 4.129}, "sites": [["Sr", "2a", 0, 0, 0], ["Ag", "8i", 0.1626, 0.5831, 0], ["Ga", "4f", 0.2816, 0.2816, 0]], "relaxed_in": "r²SCAN", "starting_structure": "a calculated one from the Alexandria database"}, "ground_state": {"method": "r²SCAN", "program": "our DFT code", "energy_above_hull_meV_per_atom": 43, "magnetic_order": "none"}, "notes_on_the_results": {"notes": ["The remaining notes are on the crystal's structure and ground state.", "Another structure of this formula, one from Alexandria in space group Cmmm, lies 23 meV per atom below the crystal."]}, "run_times": {"this_property": ["Our DFT code, r²SCAN single point with Bader charges (14 atoms, 300 k-points): 43 s on 4 vCPUs (Intel Xeon)."]}}